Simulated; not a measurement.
{"material": "amorphous Sc₀.₉Al₀.₁O₁.₅ on GaN", "family": "amorphous insulators on GaN and silicon carbide", "design": {"channel": "GaN", "host": "Sc", "guest": "Al", "share": 0.1, "nitrogen": 0}, "what": "one cell of amorphous Sc₀.₉Al₀.₁O₁.₅", "formula": "Al4Sc38O63", "method": "Quenched from the melt with the learned potential PET-MAD, which also gave the vibrations, and relaxed with its cell in r²SCAN (our DFT code). The gap with vibrations is from one snapshot, so its difference from the gap at rest is noisy. A gap is at Γ. It passes over one filled level for every 20 anions, and up to as many empty ones that are spread over fewer than ten atoms. Our DFT code is version 0.2.0, and VASP is version 6.6.1, in our patched build r10. PET-MAD gives forces in two ways, as the gradient of its energy and by a quicker direct prediction, which needn't agree with it. This cell was quenched with the gradient, and the glasses in the method's own check against measurements with the direct forces. The optical permittivity is from r²SCAN in VASP.", "check_against_measurements": {"summary": "Barriers for holes were compared with 18 photoemission values from three groups, mostly of simple oxides on GaN. A change of insulator within one group's values was 0.63 eV off, against 1.03 eV for predicting no change, but among the metal oxides alone it was hardly better than predicting no change. Barriers for electrons failed the same check (1.6 eV off, no better than no change), and oxynitrides, the interface's own dipole and the other properties are unchecked.", "properties": {"barrier for holes": {"bar": "missed, with an error in a change of 0.63 eV, where 0.5 was allowed and predicting no change gives 1.03", "least_change_taken_as_resolved": "0.65 eV"}}, "failed": {"barrier for electrons": "an error in a change of 1.63 eV, against a bar of 0.50 and 1.60 for predicting no change"}}, "known_limit": "Against 12 measured cases on GaN and SiC, ten of this method's conduction edges were within about 0.8 eV, as often high as low. MgO's was about 3 eV too low, and that of an oxide of Al and Ti 1.5 eV too high. So a change in the barrier for electrons between insulators was no better than predicting none.", "caveats": ["By our own rule, a cell is partly crystallised if its cations' strongest Bragg peak is over half a perfect crystal's. Glassy ones have 0.15 to 0.4 of it, and some lie between.", "The hybrid's gaps of these glasses can miss those of real films by about 2 eV either way. Silica's is 9.9 eV against a measured 8.9 (Afanas'ev and Stesmans, 2000), and MgO's barriers on GaN are 2.3 eV for holes and 0.1 for electrons, against a measured 1.2 and 2.8 (Supardan and colleagues, 2019)."], "quench_ps": 13.8, "partly_crystallised": false, "density_g_cm3": 3.604, "optical_permittivity_zz": 4.071, "gap_ev": {"r2scan": 4.458, "hse06": 5.615, "dielectric_dependent_pbe0": 6.325, "dielectric_dependent_pbe0_with_vibrations": 5.959}, "cations": {"Al": {"anions_around": 4.75, "median_bond_angstrom": 1.802}, "Sc": {"anions_around": 5.816, "median_bond_angstrom": 2.095}}, "largest_force_left_ev_angstrom": 0.032, "structure_from_learned_potential": {"lattice_angstrom": [[10.947, 0.0, 0.0], [0.0, 10.947, 0.0], [0.0, 0.0, 10.947]], "sites_fractional": [["Sc", 0.1164, 0.1474, 0.3137], ["O", 0.6519, 0.5664, 0.119], ["O", 0.9899, 0.7258, 0.5786], ["Sc", 0.727, 0.4215, 0.4887], ["Sc", 0.8074, 0.6533, 0.1377], ["O", 0.7355, 0.3558, 0.3002], ["O", 0.9019, 0.48, 0.4476], ["Sc", 0.2441, 0.5136, 0.2168], ["O", 0.7608, 0.8446, 0.4917], ["O", 0.0876, 0.0842, 0.936], ["O", 0.781, 0.8523, 0.106], ["O", 0.36, 0.0653, 0.5086], ["O", 0.2223, 0.4003, 0.0565], ["O", 0.5578, 0.6643, 0.7858], ["Sc", 0.4524, 0.9901, 0.338], ["Al", 0.6195, 0.3616, 0.8172], ["Sc", 0.7297, 0.6247, 0.7436], ["O", 0.0193, 0.2415, 0.6419], ["Sc", 0.4123, 0.4968, 0.4811], ["Sc", 0.9153, 0.1417, 0.5044], ["O", 0.0869, 0.447, 0.2822], ["Sc", 0.1154, 0.8062, 0.2625], ["Sc", 0.6138, 0.714, 0.4481], ["Sc", 0.1667, 0.9227, 0.8345], ["O", 0.2958, 0.1492, 0.7484], ["O", 0.5333, 0.1608, 0.3538], ["O", 0.7479, 0.2453, 0.8318], ["Sc", 0.5931, 0.4372, 0.2267], ["O", 0.9872, 0.3119, 0.8818], ["O", 0.2833, 0.5739, 0.3856], ["O", 0.179, 0.7788, 0.6953], ["O", 0.0799, 0.0461, 0.4659], ["Sc", 0.7003, 0.1706, 0.995], ["Sc", 0.3805, 0.3117, 0.7333], ["O", 0.4018, 0.3784, 0.2574], ["Sc", 0.1491, 0.2605, 0.9635], ["O", 0.7264, 0.6999, 0.3121], ["O", 0.8548, 0.0474, 0.3529], ["O", 0.2208, 0.3734, 0.8056], ["Sc", 0.1913, 0.1432, 0.5947], ["Al", 0.7467, 0.9217, 0.6324], ["O", 0.6301, 0.9668, 0.2698], ["Al", 0.4584, 0.966, 0.5901], ["Sc", 0.1978, 0.6486, 0.5322], ["Sc", 0.9263, 0.3487, 0.2154], ["Sc", 0.0825, 0.8845, 0.5625], ["O", 0.9463, 0.7552, 0.2944], ["Sc", 0.552, 0.5841, 0.9629], ["O", 0.837, 0.0567, 0.6597], ["O", 0.5727, 0.5211, 0.403], ["Sc", 0.3963, 0.7348, 0.7439], ["Sc", 0.0127, 0.6902, 0.7703], ["Sc", 0.2553, 0.5192, 0.9189], ["Sc", 0.9506, 0.1367, 0.7986], ["O", 0.3959, 0.5516, 0.0707], ["O", 0.7231, 0.6131, 0.5589], ["O", 0.3958, 0.3329, 0.5534], ["O", 0.78, 0.8143, 0.7486], ["O", 0.4009, 0.9198, 0.732], ["O", 0.3306, 0.1784, 0.0038], ["O", 0.3044, 0.9307, 0.9594], ["O", 0.307, 0.6905, 0.89], ["O", 0.5868, 0.3045, 0.079], ["O", 0.8485, 0.0438, 0.9357], ["O", 0.5747, 0.0365, 0.9809], ["O", 0.5284, 0.7609, 0.016], ["O", 0.4624, 0.4199, 0.8754], ["O", 0.9005, 0.5329, 0.7356], ["Sc", 0.8768, 0.6603, 0.4526], ["O", 0.9737, 0.2625, 0.3769], ["O", 0.0165, 0.8355, 0.8861], ["Sc", 0.0527, 0.4109, 0.7236], ["Sc", 0.589, 0.9033, 0.1007], ["O", 0.7482, 0.2266, 0.4992], ["O", 0.8402, 0.6683, 0.9427], ["Sc", 0.409, 0.3376, 0.0625], ["O", 0.1805, 0.8061, 0.431], ["O", 0.8954, 0.4904, 0.1069], ["O", 0.1005, 0.9777, 0.1846], ["O", 0.119, 0.4818, 0.5644], ["O", 0.8153, 0.1814, 0.1408], ["O", 0.1908, 0.2659, 0.4414], ["O", 0.2979, 0.1141, 0.2713], ["Sc", 0.3743, 0.2398, 0.39], ["Sc", 0.8384, 0.8524, 0.9224], ["O", 0.0591, 0.2199, 0.1401], ["O", 0.3648, 0.6164, 0.6087], ["Sc", 0.9636, 0.0724, 0.0831], ["O", 0.639, 0.3774, 0.6549], ["Sc", 0.4228, 0.0634, 0.8628], ["O", 0.5268, 0.2094, 0.7912], ["Sc", 0.2708, 0.0327, 0.108], ["Sc", 0.8882, 0.4834, 0.9245], ["Sc", 0.676, 0.1827, 0.6645], ["Al", 0.0603, 0.3959, 0.4347], ["O", 0.081, 0.5542, 0.8694], ["O", 0.4877, 0.8548, 0.4736], ["O", 0.7005, 0.4858, 0.8805], ["O", 0.3998, 0.9067, 0.1788], ["Sc", 0.7943, 0.8839, 0.3054], ["O", 0.2044, 0.6914, 0.1563], ["O", 0.6084, 0.0092, 0.6331], ["Sc", 0.3505, 0.7553, 0.0567], ["Sc", 0.7112, 0.1647, 0.3136], ["O", 0.0882, 0.015, 0.6982]]}, "structure_after_r2scan": {"lattice_angstrom": [[10.819, 0.27, 0.275], [0.27, 11.052, 0.052], [0.275, 0.052, 10.896]], "sites_fractional": [["Sc", 0.1151, 0.1517, 0.3106], ["O", 0.6567, 0.5807, 0.1049], ["O", 0.0046, 0.7257, 0.5804], ["Sc", 0.7243, 0.431, 0.4761], ["Sc", 0.8074, 0.6572, 0.1292], ["O", 0.7267, 0.3678, 0.2899], ["O", 0.9018, 0.4752, 0.4303], ["Sc", 0.2492, 0.5232, 0.2116], ["O", 0.7562, 0.8394, 0.4987], ["O", 0.0837, 0.0996, 0.9279], ["O", 0.7785, 0.8539, 0.1128], ["O", 0.3569, 0.0525, 0.5078], ["O", 0.2302, 0.4123, 0.0451], ["O", 0.5566, 0.675, 0.777], ["Sc", 0.432, 0.9551, 0.3565], ["Al", 0.6161, 0.3602, 0.8455], ["Sc", 0.7313, 0.6352, 0.7381], ["O", 0.0161, 0.2457, 0.638], ["Sc", 0.4118, 0.4864, 0.4812], ["Sc", 0.9091, 0.1432, 0.5026], ["O", 0.0967, 0.444, 0.281], ["Sc", 0.1325, 0.8271, 0.2734], ["Sc", 0.6157, 0.7225, 0.4387], ["Sc", 0.1708, 0.9254, 0.8294], ["O", 0.3232, 0.1467, 0.7307], ["O", 0.541, 0.1105, 0.3316], ["O", 0.7586, 0.2447, 0.8237], ["Sc", 0.5792, 0.4657, 0.2164], ["O", 0.9841, 0.3237, 0.8791], ["O", 0.2882, 0.5707, 0.3833], ["O", 0.1858, 0.7796, 0.698], ["O", 0.0763, 0.047, 0.4593], ["Sc", 0.6911, 0.1562, 0.9871], ["Sc", 0.4025, 0.3104, 0.7234], ["O", 0.4217, 0.3556, 0.253], ["Sc", 0.1443, 0.27, 0.9645], ["O", 0.7686, 0.6836, 0.3145], ["O", 0.8329, 0.0487, 0.3622], ["O", 0.2246, 0.3611, 0.791], ["Sc", 0.1953, 0.1476, 0.5955], ["Al", 0.7419, 0.9264, 0.6338], ["O", 0.597, 0.8631, 0.3046], ["Al", 0.4495, 0.9683, 0.6114], ["Sc", 0.1958, 0.6469, 0.5343], ["Sc", 0.9316, 0.378, 0.2294], ["Sc", 0.0876, 0.8889, 0.5602], ["O", 0.9685, 0.7925, 0.3356], ["Sc", 0.5394, 0.5937, 0.9543], ["O", 0.8337, 0.0564, 0.6549], ["O", 0.5678, 0.5378, 0.3956], ["Sc", 0.3941, 0.7319, 0.7235], ["Sc", 0.0082, 0.6965, 0.7746], ["Sc", 0.2622, 0.5116, 0.8917], ["Sc", 0.9432, 0.1521, 0.7976], ["O", 0.4215, 0.5371, 0.1034], ["O", 0.7236, 0.6087, 0.5548], ["O", 0.4109, 0.3152, 0.5363], ["O", 0.7823, 0.8209, 0.7496], ["O", 0.3859, 0.9173, 0.7519], ["O", 0.3255, 0.1799, 0.0031], ["O", 0.291, 0.9274, 0.9684], ["O", 0.3354, 0.6737, 0.8941], ["O", 0.5984, 0.3212, 0.0265], ["O", 0.8489, 0.0454, 0.9325], ["O", 0.5642, 0.0278, 0.0001], ["O", 0.5239, 0.7661, 0.0174], ["O", 0.4484, 0.4283, 0.8759], ["O", 0.9022, 0.5375, 0.7309], ["Sc", 0.8867, 0.6588, 0.4589], ["O", 0.9726, 0.2635, 0.3774], ["O", 0.0173, 0.8438, 0.8862], ["Sc", 0.0555, 0.4142, 0.7171], ["Sc", 0.5806, 0.8886, 0.1183], ["O", 0.7399, 0.2427, 0.4997], ["O", 0.8487, 0.6749, 0.9315], ["Sc", 0.4125, 0.337, 0.0573], ["O", 0.2078, 0.814, 0.4361], ["O", 0.9062, 0.499, 0.0995], ["O", 0.0981, 0.9933, 0.1846], ["O", 0.1147, 0.4826, 0.553], ["O", 0.7902, 0.1594, 0.1397], ["O", 0.195, 0.2639, 0.4381], ["O", 0.2975, 0.1068, 0.2748], ["Sc", 0.3869, 0.2223, 0.3798], ["Sc", 0.8359, 0.8613, 0.9228], ["O", 0.046, 0.2328, 0.1371], ["O", 0.3489, 0.5854, 0.6236], ["Sc", 0.9604, 0.0829, 0.0806], ["O", 0.604, 0.3692, 0.6742], ["Sc", 0.4244, 0.0627, 0.8687], ["O", 0.5329, 0.204, 0.8205], ["Sc", 0.273, 0.0368, 0.1115], ["Sc", 0.8788, 0.4855, 0.9189], ["Sc", 0.67, 0.19, 0.6702], ["Al", 0.0677, 0.3888, 0.4339], ["O", 0.0899, 0.5558, 0.8494], ["O", 0.4743, 0.8306, 0.5254], ["O", 0.6959, 0.495, 0.8716], ["O", 0.3799, 0.8956, 0.189], ["Sc", 0.7984, 0.8798, 0.3142], ["O", 0.2018, 0.697, 0.1606], ["O", 0.5982, 0.0161, 0.6442], ["Sc", 0.3409, 0.7662, 0.052], ["Sc", 0.7085, 0.1802, 0.3139], ["O", 0.0987, 0.0196, 0.6926]]}, "run_times": ["r²SCAN and HSE06 on the channel's crystal in our DFT code (4 atoms): 11 s on 16 vCPUs (Intel Xeon).", "melt and quench of the insulator on the channel with PET-MAD, 10 runs (292 atoms): 810 to 1,954 s each on 16 vCPUs (AMD EPYC, Intel Xeon).", "r²SCAN relaxation of the stack in our DFT code, 10 runs (382 atoms): 311 to 629 s each on 16 vCPUs (AMD EPYC, Intel Xeon).", "melt, quench and vibrations of the glass with PET-MAD, on its energy's gradient, 6 runs (105 atoms): 2,249 to 2,988 s each on 4 vCPUs (Intel Xeon).", "r²SCAN relaxation of the glass in our DFT code, 6 runs (105 atoms): 82 to 464 s each on 16 vCPUs (AMD EPYC, Intel Xeon).", "levels of the glass in our DFT code, once with HSE06 and twice with dielectric-dependent PBE0, 6 runs (105 atoms): 220 to 344 s each on 16 vCPUs (AMD EPYC)."]}